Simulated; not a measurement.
{"formula": "C13H13NOS", "space_group": "P2_1", "property": "band gap", "method": {"name": "HSE06, without phonons or spin–orbit coupling, but for the values that name the coupling", "program": "dft", "known_error": ""}, "notes": ["Coordinates of k are in the reciprocal axes of the conventional cell."], "structure": {"cell": {"a": 6.033, "b": 12.124, "c": 7.827, "beta": 94.67}, "sites": [["C", "2a", 0.0315, 0, 0.0257], ["C", "2a", 0.0628, 0.5665, 0.3136], ["C", "2a", 0.0684, 0.9628, 0.21], ["C", "2a", 0.0829, 0.709, 0.7318], ["C", "2a", 0.086, 0.8368, 0.2277], ["C", "2a", 0.1453, 0.0865, 0.7699], ["C", "2a", 0.1479, 0.2036, 0.3335], ["C", "2a", 0.1773, 0.4796, 0.059], ["C", "2a", 0.1927, 0.0537, 0.9394], ["C", "2a", 0.2079, 0.7996, 0.7181], ["C", "2a", 0.2245, 0.5127, 0.2276], ["C", "2a", 0.2948, 0.1192, 0.3468], ["C", "2a", 0.4483, 0.9389, 0.3232], ["H", "2a", 0.0068, 0.7953, 0.1156], ["H", "2a", 0.0127, 0.8081, 0.3426], ["H", "2a", 0.0743, 0.4872, 0.722], ["H", "2a", 0.1005, 0.5927, 0.4449], ["H", "2a", 0.1395, 0.8742, 0.6581], ["H", "2a", 0.1609, 0.6376, 0.7945], ["H", "2a", 0.2169, 0.281, 0.3842], ["H", "2a", 0.2711, 0.1287, 0.7031], ["H", "2a", 0.3033, 0.4372, -0.0081], ["H", "2a", 0.3548, 0.0712, 0.004], ["H", "2a", 0.3864, 0.4963, 0.2931], ["H", "2a", 0.3805, 0.8013, 0.7688], ["H", "2a", 0.4621, 0.1349, 0.4029], ["O", "2a", 0.3681, 0.4652, 0.6139], ["N", "2a", 0.268, 0.0091, 0.2999], ["S", "2a", 0.3797, 0.8047, 0.2481]], "relaxed_in": "r²SCAN+rVV10", "starting_structure": "a measured one from the Crystallography Open Database"}, "values": {"band_gap_eV": 3.89, "gap_type": "indirect", "valence_top_at": "zone-boundary point k = (0.5, 0, 0)", "conduction_bottom_at": "zone-boundary point k = (0.5, 0, −0.5)", "least_direct_gap_eV": 3.94, "least_direct_gap_at": "zone-boundary point k = (0.5, 0, 0)", "band_gap_with_spin_orbit_eV": 3.89}, "ground_state": {"method": "r²SCAN+rVV10", "program": "dft", "energy_above_hull_meV_per_atom": 200, "band_gap_eV": 3.11, "magnetic_order": "none"}, "notes_on_the_results": {"notes": ["Spin–orbit coupling doesn't change the gap in r²SCAN on this structure, and so is taken not to change HSE06's.", "The remaining notes are on the crystal's structure and ground state.", "Its volume ends 8% smaller than in the measured structure from which it began. The calculation leaves out thermal and zero-point expansion."]}, "run_times": {"this_property": ["HSE06 single point with band energies (58 atoms, 12 k-points, bands at 7 k-points): 33 s on 16 vCPUs (AMD EPYC).", "r²SCAN single point, 2 runs (58 atoms): 14 s (84 k-points) and 16 s (16 k-points) on 16 vCPUs.", "r²SCAN single point with band energies, 3 runs (58 atoms, 16 k-points): from 10 s (bands at 10 k-points) to 46 s (bands at 76 k-points) on 16 vCPUs, summing to 70 s.", "r²SCAN+SOC single point with band energies (58 atoms, 16 k-points, with a search for the band edges over many further k-points): 93 s on 16 vCPUs (AMD EPYC).", "Together these used 60 vCPU-minutes.", "Of these, the runs added for a study of the band edges with spin–orbit coupling (methods run: r²SCAN, r²SCAN+SOC) used 51 vCPU-minutes.", "A calculation may also rest on runs that weren't added for it."]}}